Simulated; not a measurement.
{"material": "amorphous Al₂O₃ on GaP", "family": "amorphous insulators on silicon, germanium and other cubic channels", "design": {"channel": "GaP", "host": "Al", "guest": null, "share": 0.5, "nitrogen": 0}, "what": "band alignment of amorphous Al₂O₃ and GaP(001), as the mean of 10 stacks", "method": "A stack is periodic, with two abrupt interfaces on GaP(001), and has no native oxide, interlayer or hydrogen. No fixed charge is added. Both of the channel's faces end in Ga. The insulator has just enough extra anions to take the electrons of the faces' cut bonds. The insulator was melted and quenched between the faces by the learned potential PET-MAD, with every mass set to 25 u, under restraints that keep the channel whole, its back bonds free of anions, the anions apart and the film unpolarised. Then r²SCAN relaxed it for up to about eight steps at one k-point, with the channel's inner planes held, and lined up the two sides by the potentials at their atoms. The insulator's edges are medians over 6 cells of the glass alone, which PET-MAD quenched and r²SCAN relaxed. They are from PBE0 with 1/ε∞ of exact exchange, in one snapshot of PET-MAD's zero-point and 300 K vibrations. The channel's edges are HSE06's at r²SCAN's lattice, with the valence edge raised as spin–orbit coupling raises r²SCAN's. The code is our DFT code, but for the channel's lattice and spin–orbit shift and the glass's ε∞, which are VASP's. VASP is version 6.6.1, in our patched build r9 for the channel, and our patched build r10 for the permittivity. Stacks and cells of the glass are tested by their structures, with limits of our own, and those that fail are left out of the means. A stack fails if no chain of bonds leads through its insulator, if it holds a molecule of N₂, or if it partly crystallised. A cell of the glass fails for either of the last two reasons, and also counts as partly crystallised if neighbouring cations' bond-order vectors q₆ overlap by over 0.5 on average. One with a bond between two anions is also run in r²SCAN on 2×2×2 k-points, and fails unless it has a gap of at least 0.5 eV there. Any that fail several tests are counted under only one. The method's own check against measurements was made without these tests. PET-MAD gives forces in two ways, as the gradient of its energy and by a quicker direct prediction, which needn't agree with it. The glass alone was quenched with the gradient. The stacks, and the glasses in the method's own check against measurements, were quenched with the direct forces. On average, the middles of the stacks' films are 89% as dense as the glass. The optical permittivity is from r²SCAN in VASP.", "check_against_measurements": {"summary": "This method failed its check, against internal photoemission from one group on 12 channels and photoemission from seven groups on silicon. Between channels, a change in the insulator's conduction edge over the channel's valence edge was 0.68 eV off (root mean square), where 0.5 was allowed and predicting no change gives 0.70. A change of insulator was 0.69 eV off for electrons, against 0.64, and 0.87 for holes, against 0.92. Without silica, both were about twice as far off as predicting no change. Against internal photoemission, the conduction edges of insulators other than silica lay 0.5 eV too low on silicon, on average, and 0.5 eV too high on germanium. Barriers for holes were 0.7 eV too high on average, and Al₂O₃'s and HfO₂'s on silicon 0.9 to 2.3 eV too high. Nine of the alloy channels weren't compared, SiGe among them. The channel's gap, which the barrier for electrons subtracts, is unchecked, as are the density, the permittivity and the bonds.", "properties": {}}, "caveats": ["The potential feels no long-range field, and it sets where the ions near the interface end up, and so the interface's dipole. Melting eight pairs again in r²SCAN moved their mean barriers by up to 0.7 eV, and the standard errors leave that out.", "A stack has a gap if r²SCAN gives it over 0.3 eV at its one k-point. The others are averaged in, and the mean is unsound if they are the majority.", "By our own rule, a cell is partly crystallised if its cations' strongest Bragg peak is over half a perfect crystal's. Glassy ones have 0.15 to 0.4 of it, and some lie between.", "The hybrid's gaps of these glasses can miss those of real films by about 2 eV either way. Silica's is 9.9 eV against a measured 8.9 (Afanas'ev and Stesmans, 2000)."], "against_photoemission": "In this design's mean, the insulator's conduction edge over the channel's valence edge is within 0.1 eV of one group's measured value, and the barrier for holes is 0.97 eV above what follows from that group's gap of the insulator.", "percent_of_stacks_with_a_gap": 100.0, "channel_gap_ev": 2.237, "values": {"electron_barrier_ev": 1.812, "hole_barrier_ev": 2.968, "insulator_gap_ev": 7.017, "density_g_cm3": 3.015, "optical_permittivity": 2.713}, "standard_errors_of_sampling": {"electron_barrier_ev": 0.093, "hole_barrier_ev": 0.122, "insulator_gap_ev": 0.082, "density_g_cm3": 0.067, "optical_permittivity": 0.039}, "standard_deviation_between_stacks_ev": 0.292, "with_the_glass_edges_from": {"r2scan": {"electron_barrier_ev": 1.018, "hole_barrier_ev": 1.068}, "hse06": {"electron_barrier_ev": 1.229, "hole_barrier_ev": 1.924}, "dielectric_dependent_pbe0_at_rest": {"electron_barrier_ev": 1.96, "hole_barrier_ev": 3.158}}, "tests_of_the_structures": {"stacks": {"calculated": 10, "passed": 10}, "cells_of_the_glass": {"calculated": 6, "passed": 6}}, "definitions": "The barrier for holes is the channel's valence edge less the insulator's, and that for electrons is the insulator's conduction edge less the channel's. By our own rule, the glass's valence edge passes over one filled level for every 20 anions, which in oxides usually puts it 0.2 to 0.7 eV under the highest, and with nitrogen can put it further. Its conduction edge passes over up to as many empty levels that are spread over fewer than ten atoms.", "run_times": ["r²SCAN and HSE06 on the channel's crystal in our DFT code (8 atoms): 15 s on 16 vCPUs (AMD EPYC).", "melt and quench of the insulator on the channel with PET-MAD, 10 runs (245 atoms): 577 to 1,323 s each on 16 vCPUs (AMD EPYC, Intel Xeon).", "r²SCAN relaxation of the stack in our DFT code, 10 runs (245 atoms): 90 to 177 s each on 16 vCPUs (AMD EPYC).", "melt, quench and vibrations of the glass with PET-MAD, on its energy's gradient, 6 runs (125 atoms): 4,815 to 4,886 s each on 4 vCPUs (AMD EPYC).", "r²SCAN relaxation of the glass in our DFT code, 6 runs (125 atoms): 53 to 286 s each on 16 vCPUs (AMD EPYC).", "levels of the glass in our DFT code, once with HSE06 and twice with dielectric-dependent PBE0, 6 runs (125 atoms): 140 to 307 s each on 16 vCPUs (AMD EPYC, Intel Xeon)."]}